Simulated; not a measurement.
{"formula": "YReB4", "space_group": "Pbam", "property": "orbital make-up of the electronic states", "method": {"name": "r²SCAN, with Löwdin's projections of the states", "program": "our DFT code", "known_error": "In our tests on 61 crystals, our DFT code and VASP agreed within 0.05 eV on a centre and 1 point on a share nine times in ten, but another choice of orbitals often changes a share by 10 to 60% of itself, and typically moves a centre by 0.1 eV, or by 0.3 for an early metal's d and 0.7 for a metal's p."}, "notes": ["Our DFT code projects the states on free atoms' orbitals, made orthogonal by Löwdin's method, and our own script averages over energy, so counts and shares are approximate.", "A shell's centre is the mean energy of the middle 80% of its filled states, over all its element's atoms, and its marks are the means around their 10% and 90% points. Its count includes its share of the bonds, so a formally empty shell has one too.", "Energies are from the Fermi level, and states are counted down to −12 eV, or −17 for Y 4d and B 2p. A shell may have gaps between its marks, so its centre is a mean and needn't be a level. Weight in a distant band can pull a mark far out, and the centre too.", "Densities of states are of both spins, and are converged to about 5%, except beside narrow peaks and in dips. Those at the Fermi level are averaged over about 0.1 eV, so beside a steep edge they take in its tail.", "The rest of the states lies in shells that aren't named, such as most elements' outer s, or in no orbital, as between the atoms. Most metals' empty p shells aren't projected on, so their neighbours' counts and shares take in part of that weight.", "The d shell of Y is wide enough to take in part of the neighbours' states, so its weight in the filled states and at the Fermi level can be too high.", "These states are calculated without spin–orbit coupling, which would split Re 5d."], "values": {"filled_shells": {"Y 4d": {"electrons_per_atom": 2.0, "centre_eV": -4.29, "lower_mark_eV": -9.9, "upper_mark_eV": -1.2}, "Re 5d": {"electrons_per_atom": 5.7, "centre_eV": -3.71, "lower_mark_eV": -7.8, "upper_mark_eV": -0.9}, "B 2p": {"electrons_per_atom": 2.5, "centre_eV": -5.06, "lower_mark_eV": -9.9, "upper_mark_eV": -2.2}}, "states_at_the_fermi_level_per_eV_per_atom": 0.26, "mean_states_per_eV_per_atom_in_ranges_from_the_fermi_level": {"−1.5 to 0 eV": 0.16, "−0.3 to 0 eV": 0.22, "0 to 0.3 eV": 0.34, "0 to 1.5 eV": 0.24}, "shares_at_the_fermi_level_percent": {"Re 5d": 58, "B 2p": 22, "Y 4d": 17, "the rest": 4}, "states_at_the_fermi_level_per_eV_per_atom_of_its_element": {"Y 4d": 0.27, "Re 5d": 0.89, "B 2p": 0.083}}, "structure": {"cell": {"a": 5.966, "b": 11.538, "c": 3.609}, "sites": [["Y", "4g", 0.126, 0.1503, 0], ["Re", "4g", 0.1323, 0.4132, 0], ["B", "4h", 0.023, 0.6918, 0.5], ["B", "4h", 0.1137, 0.5472, 0.5], ["B", "4h", 0.1373, 0.9687, 0.5], ["B", "4h", 0.2134, 0.8156, 0.5]], "relaxed_in": "r²SCAN", "starting_structure": "a calculated one from the Materials Project"}, "ground_state": {"method": "r²SCAN", "program": "our DFT code", "energy_above_hull_meV_per_atom": 0, "magnetic_order": "none"}, "notes_on_the_results": {"notes": ["Within 1.5 eV of the Fermi level the density of states, per eV and atom and averaged over about 0.1 eV, is highest (0.46) at the lower end of that range. Within 1.5 eV of the Fermi level it is lowest (0.003) at −0.90 eV."]}, "run_times": {"this_property": ["Our DFT code, r²SCAN single point with density of states (24 atoms, 180 k-points, 1,188-point k-mesh for the density of states): 36 s on 16 vCPUs (AMD EPYC)."]}}